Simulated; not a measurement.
{"formula": "CmHCl2", "space_group": "R3m", "property": "lattice thermal conductivity", "of": {"temperature_K": 600}, "method": {"name": "the phonons' Boltzmann equation with three-phonon, four-phonon and isotope scattering but none by spins, and wave-like tunnelling between branches, on forces from r²SCAN+rVV10", "program": "The DFT code, phono3py 4.13 and FourPhonon 1.3, with our own scripts for the force constants", "known_error": "In our test of r²SCAN+rVV10 near 300 K on 14 crystals of layers or chains, and none of molecules, it was typically a factor of 1.4 from the measured value, and mostly too high. None of those was a metal or a magnet, or held hydrogen."}, "notes": ["The crystal is taken as perfectly ordered, and any mixing of its elements on one kind of site, as in a solid solution, would usually lower the conductivity, and greatly if their masses differ widely.", "The conductivity is a mean over directions, for the perfect lattice as it is at 0 K, whether or not that survives to this temperature.", "The force constants were fitted to the forces in 108 randomly displaced supercells, with Born charges found by perturbation theory with PBEsol+U, on the crystal as relaxed in that, with a U of 4 eV on Cm.", "Across weak bonds the value is the least sure: in three layered crystals, other random supercells moved it by 11 to 24%, and the ratio of the best direction to the worst by up to 37%.", "The strongest bonds set the cubic forces' share, which says little of a loosely held atom.", "The carriers' medians are weighted by the heat that each mode carries, and that of the free path needn't be the product of the other two. These medians follow whichever modes still carry the heat, so more scattering can raise them.", "The carriers' speed along a direction is only its part that way, and the figures that name no direction are of the mean.", "Branches are counted from the lowest at each wavevector.", "The phonons' mesh has 3,969 wavevectors, and a listed mode's share of the heat is that of all its equivalent wavevectors together. The modes nearest Γ also stand for the longer waves that the mesh misses, so their shares, and those of the lowest frequencies, depend on the mesh.", "Tunnelling between branches is in the conductivity, and is left out of the shares of the heat and of the medians.", "The grains' walls are taken to scatter every phonon. The values by axis within one grain include tunnelling.", "Hydrogen's zero-point motion is large, and its effect on the force constants is left out. In our test, r²SCAN gave LiH 1.5 times its measured conductivity, and NaH 3 times a pressed pellet's.", "An element's sites are numbered in the order in which the structure lists them.", "The heat capacity and the diffusivity too are the vibrations' alone.", "Cm is taken as one isotope, and the defects that radioactive decay leaves in a real crystal, which lower its conductivity, are left out.", "Wavevectors q are in the reciprocal axes of the conventional cell.", "The vibrations are calculated without spin–orbit coupling, which can shift them with such heavy atoms.", "We haven't tested the vibrations of any compound of Np, Pu, Am or Cm against measurement.", "The remaining notes are on the crystal's structure and ground state.", "Nearly all the compounds of Cm from which the hull is built are copies of like elements' compounds, so a missing competing phase is likelier than usual.", "The gap of a halide in r²SCAN+rVV10 is typically 25 to 35% too narrow, by our tests.", "With spin–orbit coupling a gap in r²SCAN+rVV10 is usually too narrow, so it needn't be nearer the real one than the gap without.", "r²SCAN+rVV10 can choose the wrong magnetic order, or give one to a crystal that really has none."], "caution": "Some of these results are doubtful; see the notes after them.", "structure": {"cell": {"a": 3.836, "c": 19.445}, "sites": [["Cm", "3a", 0, 0, 0], ["H", "3a", 0, 0, 0.3334], ["Cl", "3a", 0, 0, 0.5752], ["Cl", "3a", 0, 0, 0.7581]], "relaxed_in": "r²SCAN+rVV10", "starting_structure": "a guess, made by putting other elements into another crystal's structure, with its cell estimated from like compounds, by learned potentials and a fit to DFT's volumes"}, "values": {"conductivity_W_per_m_K": 3.9, "conductivity_by_axis_W_per_m_K": {"a": 5.6, "b": 5.6, "c": 0.57}, "isotopically_pure_conductivity_W_per_m_K": 3.9, "conductivity_in_100_nm_grains_W_per_m_K": 2.9, "conductivity_by_axis_within_one_100_nm_grain_W_per_m_K": {"a": 4.2, "b": 4.2, "c": 0.4}, "frequency_below_which_heat_is_carried_in_100_nm_grains_cm-1": {"50%": 63, "90%": 115}, "percent_of_heat_by_the_lowest_three_branches_in_100_nm_grains": 97, "lattice_thermal_diffusivity_mm2_per_s": 2.2, "isochoric_heat_capacity_MJ_per_m3_K": 1.78, "heat_carriers": {"median_free_path_nm": 20, "median_speed_km_per_s": 2.4, "median_lifetime_ps": 6.5, "percent_of_heat_capacity_that_carries_half_the_heat": 2.6}, "heat_carriers_along_the_best_direction": {"median_speed_km_per_s": 2.0, "median_lifetime_ps": 6.4, "percent_of_heat_capacity_that_carries_half_the_heat": 1.6}, "heat_carriers_along_the_worst_direction": {"median_speed_km_per_s": 1.2, "median_lifetime_ps": 23, "percent_of_heat_capacity_that_carries_half_the_heat": 0.14}, "frequency_below_which_heat_is_carried_cm-1": {"50%": 52, "90%": 110}, "percent_of_heat_by_frequency_cm-1": {"0 to 20": 13, "20 to 40": 27, "40 to 60": 17, "60 to 80": 12, "80 to 100": 16, "100 to 120": 9, "120 to 140": 4, "over 140": 3}, "percent_of_heat_by_branch": {"1": 14, "2": 32, "3": 52, "4": 0, "5": 0, "6": 0, "7 to 12": 2}, "modes_that_carry_the_most_heat": [{"branch": 3, "at": "q = (1/21, 0, 0)", "equivalent_wavevectors": 6, "frequency_cm-1": 20, "speed_km_per_s": 4.1, "lifetime_ps": 81, "percent_of_heat": 4.6}, {"branch": 3, "at": "q = (0, 1/21, 1/3)", "equivalent_wavevectors": 6, "frequency_cm-1": 20, "speed_km_per_s": 3.8, "lifetime_ps": 52, "percent_of_heat": 2.6}, {"branch": 2, "at": "q = (1/21, 0, 0)", "equivalent_wavevectors": 6, "frequency_cm-1": 12, "speed_km_per_s": 2.5, "lifetime_ps": 86, "percent_of_heat": 1.9}, {"branch": 3, "at": "q = (1/21, 0, 1/3)", "equivalent_wavevectors": 6, "frequency_cm-1": 21, "speed_km_per_s": 3.8, "lifetime_ps": 32, "percent_of_heat": 1.7}, {"branch": 3, "at": "q = (1/21, 1/21, 1/3)", "equivalent_wavevectors": 12, "frequency_cm-1": 34, "speed_km_per_s": 3.9, "lifetime_ps": 19, "percent_of_heat": 1.6}, {"branch": 2, "at": "q = (1/21, 0, 1/3)", "equivalent_wavevectors": 6, "frequency_cm-1": 13, "speed_km_per_s": 2.3, "lifetime_ps": 70, "percent_of_heat": 1.3}, {"branch": 3, "at": "q = (1/21, 1/21, 0)", "equivalent_wavevectors": 6, "frequency_cm-1": 34, "speed_km_per_s": 4.0, "lifetime_ps": 24, "percent_of_heat": 1.1}, {"branch": 2, "at": "q = (1/21, 1/21, 1/3)", "equivalent_wavevectors": 12, "frequency_cm-1": 22, "speed_km_per_s": 2.4, "lifetime_ps": 27, "percent_of_heat": 0.9}], "heat_capacity_weighted_anharmonic_linewidth_percent_of_frequency": 4.1, "cubic_forces_at_classical_thermal_displacements_percent_of_harmonic": 25, "four_phonon_percent_of_heat_carrying_phonons_scattering": 10, "tunnelling_percent_of_conductivity": 2}, "ground_state": {"method": "r²SCAN+rVV10", "program": "dft", "energy_above_hull_meV_per_atom": 0, "magnetic_order": "antiferromagnetic"}, "notes_on_the_results": {"notes": ["The forces are those of the antiferromagnetic state that was calculated, at 0 K. Its spins then have less symmetry than the crystal, so the fit averages the force constants over their domains, and misses the harmonic forces by 0.7%. Heat that the spins carry is left out, and so is their scattering of phonons. That scattering would lower the lattice's part, above all where the spins are disordered. In our test at 300 K, MnF₂, MnO and MnTe, and NiO and Fe₂O₃ with a U, came out at 0.7 to 1.4 times their measured conductivities, but Cr₂O₃ at 3.4 times.", "The conductivity would be 9% lower in the relaxation-time approximation.", "Our own correction for the longest sound waves, which phono3py's mesh samples poorly, gives 6% of the conductivity.", "No value is given without four-phonon scattering, since it came out over three times as high or unphysical, as can happen where a mode has almost no three-phonon decay on the mesh.", "By the fitted force constants, the lowest optical mode at Γ is 158 cm⁻¹, moving the atoms mostly perpendicular to c, with 100% of its kinetic energy on Cl (57% on Cl1 and 43% on Cl2); and the lowest mode of the waves that double the cell, at q = (0, 0, 3/2), is 18 cm⁻¹, moving the atoms mostly perpendicular to c, with 80% of its kinetic energy on Cm and 20% on Cl. Under 40 cm⁻¹ the fit can be off by tens of cm⁻¹, and can hide a weak instability. A mode can be low because its atoms are heavy, so these shares needn't show which atom is held most loosely.", "At 600 K its phonons are strongly damped. Heat then also shifts their frequencies, which is left out, and can change the value by a third or more.", "A separate calculation of its harmonic spectrum, by frozen waves, found no imaginary mode at its own wavevectors."]}, "run_times": {"this_property": ["Drawing of randomly displaced supercells: 1 s on 4 vCPUs (AMD EPYC).", "r²SCAN+rVV10 single point, 106 runs (spin-polarised): from 33 s (24 atoms, 2×2×2 k-mesh) to 3.0 min (40 atoms, 2×2×2 k-mesh) on 16 vCPUs, summing to 2.6 h.", "r²SCAN+rVV10 single point, 6 runs (32 atoms, 4 k-points, spin-polarised): 2.6 to 2.9 min each on 4 vCPUs (Intel Xeon), summing to 17 min.", "PBEsol+U single point (8 atoms, 72 k-points, spin-polarised): 13 s on 4 vCPUs (Intel Xeon).", "PBEsol+U relaxation, 2 runs (8 atoms, spin-polarised): 19 s (60 k-points, 2 steps) and 1.8 min (72 k-points, 14 steps) on 4 vCPUs (Intel Xeon).", "PBEsol+U relaxation (8 atoms, 240 k-points, spin-polarised, 2 steps): 21 s on 16 vCPUs (Intel Xeon).", "PBEsol+U single point with band energies (8 atoms, 240 k-points, bands at 102 k-points, spin-polarised): 28 s on 16 vCPUs (Intel Xeon).", "PBEsol+U single point with band energies, 2 runs (8 atoms, 240 k-points, spin-polarised): 33 s (bands at 5 k-points) and 38 s (bands at 11 k-points) on 4 vCPUs (Intel Xeon).", "PBEsol+U DFPT permittivity and Born charges with their ground state (8 atoms, 60 k-points, 120-point k-mesh for the field's response in a reduced basis, 288-point k-mesh for the sum of the electric susceptibility, spin-polarised): 2.1 min on 16 vCPUs (Intel Xeon).", "phono3py and FourPhonon, phonon Boltzmann transport with three-phonon scattering and randomly sampled four-phonon processes, after a fit of force constants to given forces (4 atoms, 3,969 three-phonon q-points): 2.7 min on 16 vCPUs (Intel Xeon).", "Together these used 44 vCPU-hours."]}}